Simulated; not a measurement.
{"film": "amorphous In₂O₃", "defect": "one H in an oxygen vacancy", "method": "Plane-wave PAW DFT in VASP 6.6.1, with the potentials In_d, Ga_d_GW, Zn, O and H, at 450 eV, in a periodic amorphous cell of about 72 metal atoms, made self-consistent at the one k-point (¼, ¼, ¼). Each run begins with a rough one in PBEsol, which in a charged cell gives a BRMIX warning, as it starts from neutral atoms. Every run is a single point at a structure that r²SCAN relaxed in our DFT code, in a cell that a learned potential had quenched. A defect's structure is a minimum from a search about one site. It needn't be the lowest there, nor its charge the stable one. The cell has one defect for about 100 O, and a uniform background cancels any charge. Its O are matched to the perfect film's by the least movement, which also names any vacant site, and a distance from the defect is from the nearest of that site and its H. r²SCAN and LAK are meta-GGAs, and HSE06 is a screened hybrid. A quadrupole coupling, as NMR sees it, is C_Q = eQV_zz/h, where V_zz is the largest principal value in size of the electric field gradient at the nucleus, with the atoms at rest and no spin. η is that tensor's asymmetry, from 0 to 1, and near 1 the sign of C_Q means little. Q is 2.85783 for ²H, −25.58 for ¹⁷O, 772 for ¹¹⁵In, 107 for ⁷¹Ga and 122 for ⁶⁷Zn, in mb (Pyykkö, Mol. Phys. 116, 1328, 2018), the last good to 8%. The cores are frozen, so their polarisation is left out. The atoms described are any H, any hydroxyl's O, the nearest metal to any H on metal and, where electrons are trapped, the nearby metal or pair of metals whose spheres gain most s electrons in r²SCAN. Beside an H, those must also match the metals that hold the electrons in our DFT code. If that leaves no O or no metal, the most changed one is added, which is that within 4 Å whose 1s level the defect moves most, up or down. In, Ga and Zn count as bonded to O within 2.65, 2.35 and 2.5 Å, and to H within 2.45, 2.2 and 2.25, and H to O within 1.3.", "film's_making": "The film is modelled by 7 cubic, periodic and stoichiometric cells of 180 atoms, with no surface and no hydrogen of their own. A learned potential cooled each from a melt, at 30 K/ps from 1,900 to 700 K, at no pressure. Most compositions were cooled more slowly, but those like this one then tend to crystallise. 5 more of this film's cells were dropped for beginning to crystallise. r²SCAN relaxed the cells to zero pressure, though a cube keeps a shear stress of about 1 GPa, and aged them: it put a vacancy (neutral, and +2) or a proton at each O, or a hydride beside each metal atom, relaxed, undid that and relaxed again, and kept any form that was over 0.04 eV lower with no O–O or metal–metal bond. A wider search can still find lower ones. A sputtered or ALD film isn't made so, and its structure may differ.", "known_errors": "Against PySCF's r²SCAN with all electrons in 11 small molecules, the gradients at In, Ga and Zn were on average 10 to 12% too small with the usual potentials, and 2 to 4% with semicore ones, which free the next s and p shells. With either they were about 4% too small at O, and 3% too large at H. In four cells of amorphous InGaZnO₄, semicore potentials raised In's by 10%, Ga's by 9% and Zn's by 4%. No value here is corrected for that. In five defects' cells with the usual potentials, a cutoff of 600 eV or four k-points moved an element's in r²SCAN by under 1% on average. No larger cell was tried, and no second code has repeated a film.", "lab_check": "Against seven measured couplings of Zn, Ga and O in crystalline oxides and hydroxides, r²SCAN's median miss was 20%, which misses our bar of 15%, LAK's 20% and HSE06's 18%. r²SCAN's were 20 to 26% too small at three Ga, 43% at the one Zn, and up to 17% too large at three O. With semicore potentials, which we tried afterwards, its median miss was 18%. We found none at In or H, or in a film.", "series": "Quadrupole couplings: single H atoms in oxygen vacancies in amorphous In₂O₃", "cell": {"name": "cell 4, site 116", "atoms_with_no_defect": "In72 O108", "side_Å": 13.44, "film's_density_g/cm³": 6.77}, "charge": "+1", "hydrogen_is": "H on metal", "metals_about_the_vacant_site_in_the_perfect_film": "In4", "atoms_within_4_Å_of_the_defect_or_described_below,_by_their_numbers_in_this_cell,_xyz_in_Å": "the vacant site: 0.32 0.21 0.24; H 179: 0.00 0.00 0.00; In 39: 0.01 -0.26 -1.86; In 54: -1.54 0.62 1.39; In 51: 2.38 -0.71 0.90; O 77: 2.54 1.19 0.09; In 49: 1.28 2.55 0.97; O 102: -2.31 -1.36 0.85; O 125: -0.59 2.50 1.80; O 109: 0.69 -2.84 0.06; O 93: 0.27 2.94 -0.89; O 116: -2.50 1.61 -0.23; O 130: 1.31 -1.52 2.48; O 173: -1.35 -1.92 -2.13; In 19: -1.35 -2.93 -0.31; O 132: 1.12 1.06 -2.97; O 97: -1.60 0.63 -2.89; O 159: 1.75 1.64 2.95; O 129: -1.48 -0.42 3.26; O 100: 1.35 -1.80 -2.88; O 101: 3.25 -1.86 -0.54; In 52: 0.89 -0.15 4.03", "about_this_form": ["A wider search in r²SCAN has since found a lower form at this site and charge.", "The film doesn't go back once this defect is undone, so its changes include a lasting rearrangement."], "nuclei": [{"nucleus": "²H of atom 179", "is": "an H on metal", "neighbours_(and_how_many_O_each_metal_has)": "In at 1.88 Å (4 O), In at 2.17 Å (5 O); nearest O at 2.81 and 2.81 Å", "C_Q_MHz": {"r²SCAN": 0.042, "LAK": 0.044, "HSE06": 0.044}, "η": {"r²SCAN": 0.37, "LAK": 0.37, "HSE06": 0.37}}, {"nucleus": "¹⁷O of atom 116", "is": "the most changed O within 4 Å", "neighbours_(and_how_many_O_each_metal_has)": "In at 2.13 Å (6 O), In at 2.13 Å (5 O), In at 2.21 Å (6 O), In at 2.31 Å (5 O)", "from_the_defect_Å": 2.99, "in_the_perfect_film": "In at 2.07 Å (6 O), In at 2.10 Å (6 O), In at 2.17 Å (6 O)", "moved_from_there_Å": 0.21, "in_the_perfect_film_in_r²SCAN": {"C_Q_MHz": 4.26, "η": 0.78}, "C_Q_MHz": {"r²SCAN": 2.9, "LAK": 2.73, "HSE06": 3.01}, "η": {"r²SCAN": 0.91, "LAK": 0.91, "HSE06": 0.92}}, {"nucleus": "¹¹⁵In of atom 39", "is": "the nearest metal to an H on metal", "neighbours": "O at 2.05, 2.11, 2.16 and 2.28 Å; H at 1.88 Å; nearest metal In at 3.10 Å", "from_the_defect_Å": 1.88, "in_the_perfect_film": "O at 2.06, 2.11, 2.15, 2.15 and 2.31 Å; nearest metal In at 3.11 Å", "moved_from_there_Å": 0.09, "in_the_perfect_film_in_r²SCAN": {"C_Q_MHz": -176, "η": 0.83}, "C_Q_MHz": {"r²SCAN": -195, "LAK": -191, "HSE06": -209}, "η": {"r²SCAN": 0.47, "LAK": 0.49, "HSE06": 0.46}}], "other_atoms_within_4_Å": {"columns": "the atom (and its neighbours), its distance from the defect in Å, C_Q in MHz in the perfect film in r²SCAN, the same here in r²SCAN, LAK and HSE06, and η here in r²SCAN", "rows": ["In 54 (5 O and 1 H, was 6 O) 2.17 -204 251 250 266 0.56", "In 51 (4 O, was 5 O) 2.36 -69 229 229 245 0.93", "O 77 (In3) 2.44 4.99 6.11 5.66 6.43 0.22", "In 49 (5 O, was 6 O) 2.63 -268 193 192 203 0.89", "O 102 (In4) 2.81 1.52 -1.81 -1.78 -1.85 0.31", "O 125 (In3, was In4) 2.91 -2.83 4.37 4.08 4.60 0.60", "O 109 (In3) 2.93 4.18 4.19 3.92 4.39 0.39", "O 93 (In3) 2.96 2.49 3.03 2.81 3.20 0.59", "O 130 (In3, was In4) 2.99 1.49 5.49 5.11 5.79 0.06", "O 173 (In4) 3.16 -2.16 -2.12 -2.05 -2.17 0.34", "In 19 (5 O) 3.24 186 203 201 213 0.56", "O 132 (In3) 3.35 3.65 3.78 3.49 4.04 0.24", "O 97 (In3) 3.37 2.95 3.17 2.84 3.42 0.65", "O 159 (In4) 3.37 -3.05 -1.78 -1.75 -1.80 0.61", "O 129 (In4) 3.57 -2.75 -2.85 -2.77 -2.90 0.39", "O 100 (In4) 3.65 -1.70 -1.69 -1.57 -1.81 0.51", "O 101 (In3) 3.67 4.81 4.90 4.43 5.23 0.76", "In 52 (6 O, was 5 O) 3.84 -392 258 258 273 0.95"]}, "run_times": ["r²SCAN ground state, with core levels and field gradients, in VASP, 2 runs (180 atoms): 372 to 721 s each on 16 vCPUs (AMD EPYC).", "LAK ground state, with core levels and field gradients, in VASP (180 atoms): 625 s on 16 vCPUs (Intel Xeon).", "HSE06 ground state, with core levels and field gradients, in VASP (180 atoms): 3,771 s on 16 vCPUs (AMD EPYC)."]}